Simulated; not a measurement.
{"formula": "Tl2ReOCl5", "space_group": "I4mm", "property": "Bader charges", "method": {"name": "r²SCAN+rVV10, with Bader's analysis of the density", "program": "our DFT code", "known_error": "In our tests on over 100 crystals, our DFT code's and VASP's mean charges of an element differed by 0.01 e in the median, and by about 0.3 e at most, in perchlorates, where our DFT code's match a calculation with all the electrons."}, "notes": ["Sites are numbered by element in the order of the structure's list, and are given only where an element's atoms differ by 0.05 e or more.", "A Bader charge is not an oxidation state: in a salt it's usually smaller, and in an alloy it also counts how the atoms share the space.", "Our own script averages the atoms' charges, and gives any maximum of the density on a bond between two like atoms of a non-metal or metalloid to those atoms.", "The values leave out spin–orbit coupling."], "caution": "The crystal's structure or ground state is in some doubt; see the notes after the results.", "structure": {"cell": {"a": 7.042, "c": 8.934}, "sites": [["Tl", "4b", 0, 0.5, 0], ["Re", "2a", 0, 0, 0.2284], ["O", "2a", 0, 0, 0.0406], ["Cl", "2a", 0, 0, 0.5014], ["Cl", "8c", 0.2383, 0.2383, 0.2527]], "relaxed_in": "r²SCAN+rVV10", "starting_structure": "a calculated one from the Alexandria database"}, "values": {"mean_charges_e": {"Tl": 0.79, "Re": 2.09, "O": -0.77, "Cl": -0.58}, "charges_of_unlike_sites_e": {"Cl1": -0.63, "Cl2": -0.57}, "mean_basin_volumes_Å3": {"Tl": 29.1, "Re": 12.2, "O": 17.4, "Cl": 26.6}}, "ground_state": {"method": "r²SCAN+rVV10", "program": "our DFT code", "energy_above_hull_meV_per_atom": 68, "magnetic_order": "none"}, "notes_on_the_results": {"notes": ["The remaining notes are on the crystal's structure and ground state.", "At its size, the gap in r²SCAN+rVV10 is typically 20 to 40% too narrow, by our tests, and can be under half the real one."]}, "run_times": {"this_property": ["Our DFT code, r²SCAN+rVV10 single point with Bader charges (9 atoms, 192 k-points): 30 s on 4 vCPUs (Intel Xeon)."]}}